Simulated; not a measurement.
{"formula": "TiIrAuZn", "space_group": "P4mm", "property": "Bader charges", "method": {"name": "r²SCAN, with Bader's analysis of the density", "program": "our DFT code", "known_error": "In our tests on over 100 crystals, our DFT code's and VASP's mean charges of an element differed by 0.01 e in the median, and by about 0.3 e at most, in perchlorates, where our DFT code's match a calculation with all the electrons."}, "notes": ["A Bader charge is not an oxidation state: in a salt it's usually smaller, and in an alloy it also counts how the atoms share the space.", "Our own script averages the atoms' charges, and gives any maximum of the density on a bond between two like atoms of a non-metal or metalloid to those atoms.", "Electrons between the atoms, as in an electride, count as an atom's unless the density has a maximum there.", "The values leave out spin–orbit coupling."], "values": {"mean_charges_e": {"Ti": 1.53, "Ir": -1.21, "Au": -0.85, "Zn": 0.52}, "mean_basin_volumes_Å3": {"Ti": 9.4, "Ir": 19.8, "Au": 21.0, "Zn": 11.1}}, "structure": {"cell": {"a": 2.95, "c": 7.034}, "sites": [["Ti", "1a", 0, 0, 0], ["Ir", "1b", 0.5, 0.5, 0.2225], ["Au", "1b", 0.5, 0.5, 0.7149], ["Zn", "1a", 0, 0, 0.4598]], "relaxed_in": "r²SCAN", "starting_structure": "a calculated one from the Alexandria database"}, "ground_state": {"method": "r²SCAN", "program": "our DFT code", "energy_above_hull_meV_per_atom": 53, "magnetic_order": "none"}, "run_times": {"this_property": ["Our DFT code, r²SCAN single point with Bader charges (4 atoms, 3,388 k-points): 39 s on 4 vCPUs (Intel Xeon)."]}}